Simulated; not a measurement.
{"formula": "SrIrSb", "space_group": "C2/m", "property": "plasma frequency and Fermi velocity", "method": {"name": "r²SCAN+rVV10", "program": "The DFT code and BoltzTraP2 26.3.1", "known_error": "In our tests on 28 metals, its plasma frequencies missed the measured ones by 13% in the median and were mostly too high, most of all in the magnets Fe and FeSn, at 1.7 and 2.6 times the measured."}, "notes": ["BoltzTraP2 interpolated the bands from 400 irreducible k-points. The sums over the Fermi surface are at 300 K, without spin–orbit coupling. The plasma frequency is Drude's, unscreened. All electrons are taken to have one mean free path λ, which isn't calculated. Correlations that make electrons heavier are left out."], "values": {"plasma_frequency_eV": 2.35, "rms_fermi_velocity_1e5_m_per_s": 4.36, "resistivity_times_mean_free_path_1e-16_ohm_m2": 40.2, "lowest_plasma_frequency_eV": 2.12, "highest_plasma_frequency_eV": 2.56, "resistivity_times_mean_free_path_along_best_axis_1e-16_ohm_m2": 34.9, "resistivity_times_mean_free_path_along_worst_axis_1e-16_ohm_m2": 51.0}, "structure": {"cell": {"a": 11.98, "b": 4.543, "c": 5.948, "beta": 105.14}, "sites": [["Sr", "4i", 0.1215, 0, 0.3067], ["Ir", "4i", 0.2055, 0, 0.8609], ["Sb", "4i", 0.3969, 0, 0.2176]], "relaxed_in": "r²SCAN+rVV10", "starting_structure": "a calculated one from the Alexandria database"}, "ground_state": {"method": "r²SCAN+rVV10", "program": "dft", "energy_above_hull_meV_per_atom": 107, "magnetic_order": "none"}, "notes_on_the_results": {"notes": ["The plasma frequency is 2.56 eV along b, 2.35 at 6° from the normal to the ab plane and 2.12 at 6° from a, with a root mean square of 2.35. On their own k-mesh, these sums have 0.29 states per eV and atom at the Fermi level.", "The resistivity times λ is 34.9 × 10⁻¹⁶ Ω m² along b, 38.0 at 4° from the normal to the ab plane and 51.0 at 4° from a, with a harmonic mean of 40.2."]}, "run_times": {"this_property": ["r²SCAN+rVV10 single point with band energies, 3 runs (6 atoms, 336 k-points): from 9 s (bands at 139 k-points) to 10 s (bands at 400 k-points) on 16 vCPUs (AMD EPYC), summing to 28 s.", "BoltzTraP2, band interpolation and Boltzmann transport, 2 runs (6 atoms, 3 bands): 3 s (139 irreducible k-points) and 4 s (400 irreducible k-points) on 4 vCPUs (AMD EPYC).", "Together these used 7.9 vCPU-minutes."]}}